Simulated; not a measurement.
{"formula": "Ca2MgFeO6", "space_group": "C2/m", "property": "magnetic moments under pressure", "method": {"name": "r²SCAN+U (U = 2.5 eV on Fe), from cells of slightly less and more volume with the shape and atoms relaxed, at 0 K", "program": "dft", "known_error": "In our tests of r²SCAN on three strongly magnetic metals, the net moment's fall with pressure was within 12% of the measured one in two of them, but three times too small in YFe₂, and in 29 crystals whose d ln m/d ln V was 1 or more, another meta-GGA found no magnetic order in half, and typically differed by a factor of two in the rest."}, "notes": ["The remaining notes are on the crystal's structure and ground state.", "r²SCAN+U can choose the wrong magnetic order, or give one to a crystal that really has none."], "caution": "The crystal's structure or ground state is in some doubt; see the notes after the results.", "structure": {"cell": {"a": 9.26, "b": 5.334, "c": 5.394, "beta": 125.38}, "sites": [["Ca", "4i", 0.2489, 0, 0.7428], ["Mg", "2a", 0, 0, 0], ["Fe", "2d", 0, 0.5, 0.5], ["O", "4i", 0.2629, 0, 0.1918], ["O", "8j", 0.0377, 0.26, 0.3015]], "relaxed_in": "r²SCAN+U (U = 2.5 eV on Fe)", "starting_structure": "a calculated one from the Alexandria database"}, "values": {"log_moment_slope_with_log_volume": 0.23, "hydrostatic_bulk_modulus_GPa": 144}, "ground_state": {"method": "r²SCAN+U", "program": "dft", "energy_above_hull_meV_per_atom": 109, "magnetic_order": "ferromagnetic"}, "notes_on_the_results": {"notes": ["With 2% less and more volume (steps of 0.02 in ln V), and the shape and atoms relaxed, in the same magnetic order, the pressure changes by +3.01 and −2.74 GPa, which is a bulk modulus of 144 GPa. Each 1% of volume changes a by 0.32%, b by 0.37% and c by 0.26%, and the angles too.", "The integral of the spin density's size, which is 0.43 μB per atom, changes by −0.45% when squeezed and by +0.48% when stretched, so d ln m/d ln V is 0.23. The net moment doesn't change.", "The remaining notes are on the crystal's structure and ground state.", "The crystal's relaxation began in space group I4/m with 10 atoms in the primitive cell, and didn't keep that symmetry.", "The ground state's Fermi level lies about 0.4 eV below a gap of about 1.0 eV, with 1 hole between them for every 10 atoms.", "The crystal comes out as a metal with its U, which suits insulators: a U favours moments, and an order of charges or orbitals that would open a gap can be missed."]}, "run_times": {"this_property": ["r²SCAN+U relaxation in a fixed cell, 11 runs (40 atoms, 243 k-points, spin-polarised): from 3.4 min (1 step) to 7.2 min (5 steps) on 16 vCPUs (AMD EPYC), summing to 60 min."]}}